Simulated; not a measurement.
{"formula": "Mn5Ir", "space_group": "Amm2", "property": "orbital make-up of the electronic states", "method": {"name": "r²SCAN, with Löwdin's projections of the states", "program": "our DFT code", "known_error": "In our tests on 61 crystals, our DFT code and VASP agreed within 0.05 eV on a centre and 1 point on a share nine times in ten, but another choice of orbitals often changes a share by 10 to 60% of itself, and typically moves a centre by 0.1 eV, or by 0.3 for an early metal's d and 0.7 for a metal's p."}, "notes": ["Our DFT code projects the states on free atoms' orbitals, made orthogonal by Löwdin's method, and our own script averages over energy, so counts and shares are approximate.", "A shell's centre is the mean energy of the middle 80% of its filled states, over all its element's atoms, and its marks are the means around their 10% and 90% points. Its count includes its share of the bonds, so a formally empty shell has one too.", "Energies are from the Fermi level, and states are counted down to −12 eV. A shell may have gaps between its marks, so its centre is a mean and needn't be a level. Weight in a distant band can pull a mark far out, and the centre too.", "Densities of states are of both spins, and are converged to about 5%, except beside narrow peaks and in dips. Those at the Fermi level are averaged over about 0.1 eV, so beside a steep edge they take in its tail.", "The rest of the states lies in shells that aren't named, such as most elements' outer s, or in no orbital, as between the atoms. Most metals' empty p shells aren't projected on, so their neighbours' counts and shares take in part of that weight.", "These states are calculated without spin–orbit coupling, which would split Ir 5d.", "The remaining notes are on the crystal's structure and ground state.", "A non-collinear magnetic order, of which none was calculated, may be lower.", "r²SCAN can give a metal moments that are too large, or that the real one lacks, and can choose the wrong order.", "r²SCAN's large moments on Mn made several metals' volumes over 5% too large in our tests."], "caution": "The crystal's structure or ground state is in some doubt; see the notes after the results.", "values": {"filled_shells": {"Mn 3d": {"electrons_per_atom": 5.6, "centre_eV": -3.27, "lower_mark_eV": -4.8, "upper_mark_eV": -1.2}, "Ir 5d": {"electrons_per_atom": 8.2, "centre_eV": -3.15, "lower_mark_eV": -5.1, "upper_mark_eV": -1.2}}, "states_at_the_fermi_level_per_eV_per_atom": 0.72, "mean_states_per_eV_per_atom_in_ranges_from_the_fermi_level": {"−1.5 to 0 eV": 0.65, "−0.3 to 0 eV": 0.66, "0 to 0.3 eV": 0.67, "0 to 1.5 eV": 0.91}, "shares_at_the_fermi_level_percent": {"Mn 3d": 62, "Ir 5d": 11, "the rest": 27}, "states_at_the_fermi_level_per_eV_per_atom_of_its_element": {"Mn 3d": 0.54, "Ir 5d": 0.47}}, "structure": {"cell": {"a": 4.429, "b": 8.331, "c": 4.619}, "sites": [["Mn", "2a", 0, 0, 0], ["Mn", "4d", 0, 0.1651, 0.4677], ["Mn", "4e", 0.5, 0.1701, 0.8465], ["Ir", "2b", 0.5, 0, 0.3502]], "relaxed_in": "r²SCAN", "starting_structure": "a calculated one from the Alexandria database"}, "ground_state": {"method": "r²SCAN", "program": "our DFT code", "energy_above_hull_meV_per_atom": 29, "magnetic_order": "antiferromagnetic"}, "notes_on_the_results": {"notes": ["Within 1.5 eV of the Fermi level the density of states, per eV and atom and averaged over about 0.1 eV, is highest (1.40) at the upper end of that range. Within 1.5 eV of the Fermi level it is lowest (0.50) at −1.05 eV.", "The remaining notes are on the crystal's structure and ground state.", "The crystal's relaxation began in space group P-62m with 6 atoms in the primitive cell, and didn't keep that symmetry.", "Another structure of this formula, one from Alexandria in space group Cmmm, lies 17 meV per atom below the crystal."]}, "run_times": {"this_property": ["Our DFT code, r²SCAN single point with density of states (12 atoms, 320 k-points, 1,680-point k-mesh for the density of states, spin-polarised): 93 s on 16 vCPUs (AMD EPYC)."]}}